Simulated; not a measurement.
{"series": "Loss of OMe from M(OMe)4 as a radical, in the gas", "what_changes": "the central atom, M", "about": "These values are gathered from the members' own records, and the series may have further members that aren't given here. A pair of members is compared in the methods that have both. The methods disagree on it if two put it in opposite orders, each by more than any stated margin, and it's otherwise too close to tell if one is within that margin. Signs are counted likewise. A percentage is null where the mean size is within the margin. Agreement between methods doesn't show that they're right.", "quantities": [{"quantity": "the reaction's enthalpy at 298 K, in kJ/mol", "methods_and_checks": [{"for": ["Ti(OMe)4", "Zr(OMe)4", "Hf(OMe)4", "V(OMe)4", "Mo(OMe)4"], "about": "Single points, in Gaussian bases, on PBE0-D3(BJ) structures, with shared vibrational and spin–orbit terms. CCSD(T) is in a triple-zeta basis, with MP2's correction to quadruple zeta. A member may never have been made. The check that follows covers only the members that are marked as within it. On 30 measured transition metals' bond enthalpies (nearly all to F, Cl or methyl, and none of them to Zr or Hf), ωB97M-V is off by a mean of 18 kJ/mol (4.8%), and passes the marks that were set beforehand."}, {"for": ["Si(OMe)4", "Ge(OMe)4", "Sn(OMe)4", "Pb(OMe)4"], "about": "Single points, in Gaussian bases, on PBE0-D3(BJ) structures, with shared vibrational and spin–orbit terms. CCSD(T) is in a triple-zeta basis, with MP2's correction to quadruple zeta. A member may never have been made. The check that follows covers only the members that are marked as within it. On 36 measured main-group bond enthalpies (nearly all to H, halogens or alkyls, and none of them to Ga or In), ωB97M-V is off by a mean of 10 kJ/mol (3.1%), and passes the marks that were set beforehand."}], "members": [{"member": "Ti(OMe)4", "note": "ωB97M-V's reaction energy is 26 kJ/mol below CCSD(T)'s 411 (both electronic), so the main value is unsure.", "ωB97M-V": 370.1, "PBE0-D3(BJ)": 369.9, "r²SCAN-D4": 392.0, "ωB97M(2)": 390.0, "CCSD(T)": 396.4}, {"member": "Zr(OMe)4", "ωB97M-V": 464.6, "PBE0-D3(BJ)": 447.0, "r²SCAN-D4": 442.7, "ωB97M(2)": 467.3, "CCSD(T)": 472.2}, {"member": "Hf(OMe)4", "ωB97M-V": 482.4, "PBE0-D3(BJ)": 461.8, "r²SCAN-D4": 458.7, "ωB97M(2)": 484.6, "CCSD(T)": 495.5}, {"member": "V(OMe)4", "note": "ωB97M-V's reaction energy is 32 kJ/mol below CCSD(T)'s 374 (both electronic), so the main value is unsure.", "ωB97M-V": 327.5, "PBE0-D3(BJ)": 327.1, "r²SCAN-D4": 361.7, "ωB97M(2)": 358.1, "CCSD(T)": 359.4}, {"member": "Mo(OMe)4", "note": "The methods disagree on the spin of Mo(OMe)4: the triplet is lower in PBE0-D3(BJ) and r²SCAN-D4. Every value is for the singlet.", "ωB97M-V": 306.9, "PBE0-D3(BJ)": 285.6, "r²SCAN-D4": 303.7, "ωB97M(2)": 330.8, "CCSD(T)": 319.2}, {"member": "Si(OMe)4", "ωB97M-V": 520.0, "PBE0-D3(BJ)": 486.7, "r²SCAN-D4": 480.6, "ωB97M(2)": 519.8, "CCSD(T)": 525.5}, {"member": "Ge(OMe)4", "ωB97M-V": 370.4, "PBE0-D3(BJ)": 352.0, "r²SCAN-D4": 341.7, "ωB97M(2)": 384.3, "CCSD(T)": 394.4}, {"member": "Sn(OMe)4", "ωB97M-V": 297.2, "PBE0-D3(BJ)": 276.5, "r²SCAN-D4": 265.0, "ωB97M(2)": 309.4, "CCSD(T)": 315.8}, {"member": "Pb(OMe)4", "note": "The DFT code warned of Pb(OMe)3 in CCSD(T) (reference not lowest), so that method's value is less sure.", "ωB97M-V": 171.1, "PBE0-D3(BJ)": 143.3, "r²SCAN-D4": 128.7, "ωB97M(2)": 186.2, "CCSD(T)": 188.1}], "agreement": {"margin": 4.0, "all methods": {"on_each_member's_sign": {"agree": 9, "disagree": 0}, "on_each_pair's_order": {"agree": 33, "disagree": 1, "too_close_to_tell": 2}}, "PBE0-D3(BJ) against ωB97M-V": {"on_each_member's_sign": {"agree": 9, "disagree": 0}, "on_each_pair's_order": {"agree": 35, "disagree": 0, "too_close_to_tell": 1}, "mean_difference": -17.8, "mean_absolute_difference_as_percent_of_the_mean_size": 4.8, "mean_absolute_difference_in_changes_between_members_as_percent_of_their_mean_size": 9.7}, "r²SCAN-D4 against ωB97M-V": {"on_each_member's_sign": {"agree": 9, "disagree": 0}, "on_each_pair's_order": {"agree": 34, "disagree": 1, "too_close_to_tell": 1}, "mean_difference": -15.0, "mean_absolute_difference_as_percent_of_the_mean_size": 7.5, "mean_absolute_difference_in_changes_between_members_as_percent_of_their_mean_size": 24.0}, "ωB97M(2) against ωB97M-V": {"on_each_member's_sign": {"agree": 9, "disagree": 0}, "on_each_pair's_order": {"agree": 35, "disagree": 0, "too_close_to_tell": 1}, "mean_difference": 13.4, "mean_absolute_difference_as_percent_of_the_mean_size": 3.6, "mean_absolute_difference_in_changes_between_members_as_percent_of_their_mean_size": 9.8}, "CCSD(T) against ωB97M-V": {"on_each_member's_sign": {"agree": 9, "disagree": 0}, "on_each_pair's_order": {"agree": 34, "disagree": 0, "too_close_to_tell": 2}, "mean_difference": 17.4, "mean_absolute_difference_as_percent_of_the_mean_size": 4.7, "mean_absolute_difference_in_changes_between_members_as_percent_of_their_mean_size": 8.3}}}, {"quantity": "the length of the bond that breaks, in Å", "methods_and_checks": ["Relaxed in PBE0-D3(BJ), in the DFT code. On 33 measured gas-phase bond lengths, PBE0-D3(BJ) is off by a mean of 0.009 Å (0.5%), and passes the marks that were set beforehand."], "members": [{"member": "Ti(OMe)4", "PBE0-D3(BJ)": 1.792}, {"member": "Zr(OMe)4", "PBE0-D3(BJ)": 1.926}, {"member": "Hf(OMe)4", "PBE0-D3(BJ)": 1.916}, {"member": "V(OMe)4", "PBE0-D3(BJ)": 1.772}, {"member": "Mo(OMe)4", "PBE0-D3(BJ)": 1.856}, {"member": "Si(OMe)4", "PBE0-D3(BJ)": 1.625}, {"member": "Ge(OMe)4", "PBE0-D3(BJ)": 1.749}, {"member": "Sn(OMe)4", "PBE0-D3(BJ)": 1.945}, {"member": "Pb(OMe)4", "PBE0-D3(BJ)": 2.058}]}]}